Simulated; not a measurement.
{"formula": "AuInZrS3", "space_group": "Cmcm", "property": "band gap", "method": {"name": "HSE06, without phonons or spin–orbit coupling, but for the values that name the coupling", "program": "dft", "known_error": "In our tests on 27 semiconductors to which it gave under 1 eV, HSE06 missed the measured gap by 0.2 eV on average."}, "notes": ["HSE06's band edges were sought on its k-mesh, at points where the ground state's bands lie at or near their edges, and where its own levels pointed to a narrower gap. So a place that symmetry doesn't fix is usually taken from those bands, and is only rough.", "The change that spin–orbit coupling makes to the gap is from HSE06 made self-consistent with it.", "Coordinates of k are in the reciprocal axes of the conventional cell."], "structure": {"cell": {"a": 3.697, "b": 14.765, "c": 10.046}, "sites": [["Au", "4c", 0, 0.3187, 0.25], ["In", "4c", 0, 0.6782, 0.25], ["Zr", "4a", 0, 0, 0], ["S", "4c", 0, 0.045, 0.25], ["S", "8f", 0, 0.3805, 0.0288]], "relaxed_in": "r²SCAN", "starting_structure": "a calculated one from the Open Quantum Materials Database"}, "values": {"band_gap_eV": 0.61, "gap_type": "indirect", "valence_top_at": "near k = (0.19, 1, 0)", "conduction_bottom_at": "near k = (0.41, 0.97, 0.47)", "least_direct_gap_eV": 0.86, "least_direct_gap_at": "near k = (0.4, 1, 0.44)", "band_gap_with_spin_orbit_eV": 0.57, "least_direct_gap_with_spin_orbit_eV": 0.81}, "ground_state": {"method": "r²SCAN", "program": "dft", "energy_above_hull_meV_per_atom": 105, "band_gap_eV": 0.26, "band_gap_with_spin_orbit_eV": 0.23, "magnetic_order": "none"}, "run_times": {"this_property": ["HSE06 single point with band energies, 4 runs (12 atoms): from 18 s (20 k-points, bands at 4 k-points) to 42 s (81 k-points, bands at 20 k-points) on 16 vCPUs (AMD EPYC), summing to 2.3 min.", "HSE06+SOC single point with band energies (12 atoms, 20 k-points, bands at 4 k-points): 2.3 min on 16 vCPUs (AMD EPYC).", "Together these used 74 vCPU-minutes."]}}